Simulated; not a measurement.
{"formula": "CuP2O6", "space_group": "C2/c", "property": "relaxed structure and formation energy", "method": {"name": "r²SCAN", "program": "dft", "known_error": "On oxides and halides in our tests, it missed measured formation enthalpies by 0.07 eV per atom and volumes by 1% on average. Its competing phases and elements may have used any of our builds. Put on one zero, their energies agreed within 0.13 meV per atom in nine of ten, but about one magnetic run in fifty ended in another state."}, "notes": ["A learned potential took the relaxation's first steps, and DFT finished it. No distortion of lower symmetry was looked for, except any that an order of spins or orbitals brings, so the crystal may be unstable against one.", "The hull is built from a list of measured and predicted phases of these elements, in the same method. Most of those were relaxed by a learned potential and then loosely by DFT, which in a few left the potential's cell as it was.", "In our tests the cohesive energies of 22 transition metals missed by 0.4 eV per atom on average, and a compound carries its elements' errors in proportion.", "A label such as O1 counts that element's sites, in the structure's order.", "A crystal with this formula and space group has been made, but this one began from another, predicted structure, and needn't have the same arrangement of atoms.", "The formation energy is relative to fcc Cu, black P (measured enthalpies usually start from red P or else from white P, which lies higher) and O₂ molecules.", "r²SCAN can choose the wrong magnetic order, or give one to a crystal that really has none."], "caution": "Some of these results are doubtful; see the notes after them.", "structure": {"cell": {"a": 10.481, "b": 11.405, "c": 4.65, "beta": 111.29}, "sites": [["Cu", "4e", 0, 0.2095, 0.25], ["P", "8f", 0.2125, 0.4227, 0.5055], ["O", "8f", 0.1232, 0.3217, 0.5106], ["O", "8f", 0.1364, 0.0899, 0.3457], ["O", "8f", 0.1679, 0.4655, 0.1567]], "relaxed_in": "r²SCAN", "before_relaxation": {"source": "a calculated one from the Alexandria database", "space_group": "C2/c", "cell": {"a": 10.904, "b": 11.501, "c": 4.696, "beta": 113.83}, "sites": [["Cu", "4e", 0, 0.212, 0.25], ["P", "8f", 0.2185, 0.4221, 0.5214], ["O", "8f", 0.128, 0.3228, 0.5134], ["O", "8f", 0.1327, 0.0924, 0.3089], ["O", "8f", 0.1761, 0.4654, 0.1689]]}}, "values": {"formation_energy_eV_per_atom": -1.941, "energy_above_hull_meV_per_atom": 31, "cohesive_energy_eV_per_atom": 5.02, "band_gap_eV": 2.18, "gap_is_direct": false, "least_direct_gap_eV": 2.21, "density_g_per_cm3": 2.84, "volume_Å3_per_atom": 14.39, "magnetic_order": "antiferromagnetic", "kind_of_order_is_decided_in_this_method": false, "net_moment_μB_per_formula_unit": 0.0, "dimensions_of_bonding": 3, "is_polar": false, "nearest_neighbours_Å": {"P–O": 1.49, "Cu–O": 1.91}, "neighbours": {"Cu": "4 O at 1.91 Å [CuO₄, with angles of 89, 93, 96 and 155°]", "P": "4 O (2 at 1.49, 1 at 1.59 and 1 at 1.61 Å)", "O1": "1 P at 1.49 Å and 1 Cu at 1.91 Å (P–O–Cu 142°)", "O2": "1 P at 1.49 Å and 1 Cu at 1.91 Å (P–O–Cu 139°)", "O3": "2 P at 1.59 and 1.61 Å (132° apart)"}, "lowest_mixture_of_other_formulas": [{"formula": "CuP4O11", "space_group": "P-1", "share_of_atoms": 0.593, "formation_energy_eV_per_atom": -2.038, "structure_is_from": "the Materials Project"}, {"formula": "Cu2P2O7", "space_group": "C2/c", "share_of_atoms": 0.407, "formation_energy_eV_per_atom": -1.811, "structure_is_from": "the Materials Project"}], "energy_above_that_mixture_meV_per_atom": 4}, "notes_on_the_results": {"notes": ["The lowest orders that were compared lie within 1 meV per magnetic atom of each other, so in this method the crystal would order only below about 10 K, if at all, unless other pairs of spins couple more strongly.", "Through its 4 O, Cu shares corners with 4 P. Through its 4 O, P shares corners with 2 Cu and 2 P (P–O–P 132°).", "The crystal lies 31 meV per atom above another structure of this formula, a measured one (COD 1007060) in space group C2/c too but with its atoms arranged differently. That structure has a formation energy of −1.973 eV per atom and 11.9 Å³ per atom, and is listed with 36 atoms in its primitive cell. On its own mesh of k-points, that structure's gap is 1.7 eV in r²SCAN (a full calculation may find another magnetic order, and a gap that differs by about 1 eV).", "The magnetic order is undecided, since the lowest states are too close to rank with confidence.", "The gap depends on the order: in r²SCAN and on the same k-points, another state, with a net moment of 1.0 μB per formula unit, has a gap that is 0.08 eV narrower.", "The band gap is indirect, from the zone-boundary point k = (0, 0, 0.5) to the zone-boundary point k = (0, 1, 0). The least direct gap lies at the zone-boundary point k = (0, 0, 0.5). Here k is in the reciprocal axes of the conventional cell.", "Without a U, the gap in r²SCAN of a compound with moments on an open d shell can be several times too narrow."]}, "run_times": {"relaxation_and_ground_state": ["The learned potential PET-MAD, first guess at the structure, which DFT may not use (18 atoms): 16 s on 4 vCPUs (AMD EPYC).", "r²SCAN single point, 7 runs (18 atoms): from 8 s (36 k-points, light settings) to 18 s (36 k-points, spin-polarised, light settings) on 4 vCPUs (AMD EPYC), summing to 91 s.", "r²SCAN single point, 9 runs (spin-polarised): from 7 s (36 atoms, 20 k-points, light settings) to 22 s (18 atoms, 144 k-points) on 16 vCPUs (AMD EPYC), summing to 1.8 min.", "r²SCAN relaxation (18 atoms, 36 k-points, spin-polarised, 10 steps): 19 s on 16 vCPUs (AMD EPYC).", "r²SCAN single point with band energies, 2 runs (18 atoms, 144 k-points, spin-polarised): 35 s (bands at 96 k-points) and 35 s (bands at 65 k-points) on 16 vCPUs (AMD EPYC).", "Together these used 59 vCPU-minutes."]}}